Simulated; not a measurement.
{"formula": "Cs2Na2PuS4", "space_group": "C2/m", "property": "electric field gradients and quadrupole couplings", "method": {"name": "r²SCAN+rVV10", "program": "dft", "known_error": "In our tests on 74 crystals, none a known magnet or with a U, 83 quadrupole couplings lay typically 10% from the measured ones, but small ones can be far off, and in four salts with nearly degenerate d orbitals Fe's Mössbauer splittings were mostly 1.6 to 3 times too large."}, "notes": ["The gradients are for atoms at rest. Vzz is the tensor's principal value of largest size. A coupling is the size of eQVzz/h, for the isotope's tabulated quadrupole moment Q (Stone, IAEA, INDC(NDS)-0833, 2021). A site's number counts its element's sites in the structure's order.", "Spin–orbit coupling is left out, which can move the gradients at and beside Pu. In our tests it moved some heavy elements' by next to nothing, and Bi's in Bi₂Se₃ by over half.", "The gradients are those of the magnetic state, whose order, uneven filling of the orbitals or slight distortion can give a site a gradient or an asymmetry that the structure's symmetry forbids. Where it makes a site's atoms differ, the largest is given. An NQR line leaves out the hyperfine field of that order, which would split it.", "The remaining notes are on the crystal's structure and ground state.", "A partly filled 5f shell has several states in r²SCAN, and a calculation can end in one that is up to 0.1 eV per atom above the lowest, with another gap and another ranking of the magnetic orders.", "r²SCAN puts the filled 5f levels of plutonium too high and the empty ones too low, so the real gap may be much wider than r²SCAN's.", "With spin–orbit coupling a gap in r²SCAN+rVV10 is usually too narrow, so it needn't be nearer the real one than the gap without.", "r²SCAN+rVV10 can choose the wrong magnetic order, or give one to a crystal that really has none."], "caution": "The crystal's structure or ground state is in some doubt; see the notes after the results.", "values": {"sites": {"Cs": {"Vzz_1e21_V_per_m2": -4.59, "asymmetry": 0.57, "isotope": "133Cs", "quadrupole_coupling_size_MHz": 0.38, "highest_NQR_line_MHz": 0.079}, "Na": {"Vzz_1e21_V_per_m2": 0.54, "asymmetry": 0.06, "Vzz_axis": "at 56° to its shortest bond (to S)", "isotope": "23Na", "quadrupole_coupling_size_MHz": 1.35, "highest_NQR_line_MHz": 0.676}, "Pu": {"Vzz_1e21_V_per_m2": null}, "S1": {"Vzz_1e21_V_per_m2": 1.66, "asymmetry": 0.59, "isotope": "33S", "quadrupole_coupling_size_MHz": 2.79, "highest_NQR_line_MHz": 1.48}, "S2": {"Vzz_1e21_V_per_m2": -3.25, "asymmetry": 0.05, "isotope": "33S", "quadrupole_coupling_size_MHz": 5.46, "highest_NQR_line_MHz": 2.73}}}, "structure": {"cell": {"a": 15.885, "b": 4.287, "c": 7.988, "beta": 110.06}, "sites": [["Cs", "4i", 0.1363, 0, 0.5582], ["Na", "4i", 0.321, 0, 0.0289], ["Pu", "2a", 0, 0, 0], ["S", "4i", 0.1809, 0, 0.1632], ["S", "4i", 0.4933, 0, 0.2184]], "relaxed_in": "r²SCAN+rVV10", "starting_structure": "a calculated one from the Alexandria database"}, "ground_state": {"method": "r²SCAN+rVV10", "program": "dft", "energy_above_hull_meV_per_atom": 35, "magnetic_order": "antiferromagnetic"}, "notes_on_the_results": {"notes": ["In 10²¹ V/m², Vzz comes out as +26.0 (asymmetry 0.53) at Pu. That isn't given as a value, since the f shell may be partly filled, and this calculation can't be relied on for which of its orbitals are filled.", "The remaining notes are on the crystal's structure and ground state.", "The ground state's moments on plutonium are the spins alone, without the orbital moments that spin–orbit coupling brings. The real moments on plutonium, and their order, may be quite different, or they may vanish."]}, "run_times": {"this_property": ["r²SCAN+rVV10 single point with electric field gradients (18 atoms, 80 k-points, spin-polarised): 1.8 min on 16 vCPUs (Intel Xeon)."]}}